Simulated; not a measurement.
{"formula": "La6NiRu2Cl3", "space_group": "C2/m", "property": "Bader charges", "method": {"name": "r²SCAN+rVV10, with Bader's analysis of the density", "program": "our DFT code", "known_error": "In our tests on over 100 crystals, our DFT code's and VASP's mean charges of an element differed by 0.01 e in the median, and by about 0.3 e at most, in perchlorates, where our DFT code's match a calculation with all the electrons."}, "notes": ["A Bader charge is not an oxidation state: in a salt it's usually smaller, and in an alloy it also counts how the atoms share the space.", "Our own script averages the atoms' charges, and gives any maximum of the density on a bond between two like atoms of a non-metal or metalloid to those atoms.", "Electrons between the atoms, as in an electride, count as an atom's unless the density has a maximum there."], "values": {"mean_charges_e": {"La": 1.31, "Ni": -1.51, "Ru": -1.84, "Cl": -0.88}, "mean_basin_volumes_Å3": {"La": 24.9, "Ni": 26.2, "Ru": 29.8, "Cl": 30.3}}, "structure": {"cell": {"a": 7.045, "b": 12.194, "c": 7.943, "beta": 107.15}, "sites": [["La", "4i", 0.2688, 0, 0.7931], ["La", "8j", 0.2374, 0.1686, 0.2063], ["Ni", "2a", 0, 0, 0], ["Ru", "4g", 0, 0.3336, 0], ["Cl", "2d", 0, 0.5, 0.5], ["Cl", "4h", 0, 0.1691, 0.5]], "relaxed_in": "r²SCAN+rVV10", "starting_structure": "a calculated one from the Alexandria database"}, "ground_state": {"method": "r²SCAN+rVV10", "program": "our DFT code", "energy_above_hull_meV_per_atom": 0, "magnetic_order": "none"}, "run_times": {"this_property": ["Our DFT code, r²SCAN+rVV10 single point with Bader charges (12 atoms, 294 k-points): 20 s on 16 vCPUs (Intel Xeon)."]}}